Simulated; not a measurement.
{"formula": "SrNH", "space_group": "Pnma", "property": "point defect", "of": {"defect": "C on N's site"}, "method": {"name": "HSE06 supercell at one k-point, with the atoms held where r²SCAN left them after a search in PBEsol, and corrected for its size", "program": "VASP 6.6.1, with our DFT code for the band gap and the permittivities, and pydefect 0.10.1 for the correction"}, "notes": ["Charges from +3 to −1 were calculated, in a supercell of 72 atoms whose images lie 10.2 Å apart. There, at one mean-value k-point, away from Γ, VASP relaxed 18 defect structures with PBEsol, and then, with r²SCAN, the best at each charge that the defect held. A relaxation stops, often at its first step in the second functional, once it is predicted to gain under 4 meV more in the first or 8 meV in the second, and that gain is counted. One that runs out of steps may have up to 50 meV left. The size correction (after Kumagai and Oba) uses a static permittivity of 18 to 45 by axis.", "Only the nearest neighbours are listed, so longer bonds may be left out.", "The remaining notes are on the crystal's structure and ground state.", "The gap in r²SCAN is typically 20 to 30% too narrow, by our tests."], "caution": "Some of these results are doubtful; see the notes after them.", "values": {"host_band_gap_eV": 3.17, "stable_charges": null, "transition_levels": [{"charges": "+3/+2", "above_valence_band_eV": 0.92, "below_conduction_band_eV": 2.25}, {"charges": "+2/0", "above_valence_band_eV": null, "below_conduction_band_eV": null}, {"charges": "0/-1", "above_valence_band_eV": 1.67, "below_conduction_band_eV": 1.5}]}, "structure": {"cell": {"a": 7.535, "b": 3.945, "c": 5.6}, "sites": [["Sr", "4c", 0.1472, 0.25, 0.1918], ["N", "4c", 0.1156, 0.25, 0.7371], ["H", "4c", 0.018, 0.25, 0.6084]], "relaxed_in": "r²SCAN", "starting_structure": "a calculated one from the Materials Project"}, "ground_state": {"method": "r²SCAN", "program": "our DFT code", "energy_above_hull_meV_per_atom": 0, "magnetic_order": "none"}, "notes_on_the_results": {"notes": ["VASP then ran HSE06 on five of the defect's structures and on the perfect cell, with the atoms held. Those are the states that were stable in r²SCAN or might become so, and the hybrid hasn't tested any other charge. The valence-band top is the perfect cell's highest level, moved by r²SCAN's step from its k-point to the true top, and the gap of 3.2 eV is HSE06's by our DFT code.", "The study in r²SCAN has these doubts. The closed shell at a charge of +1 came out unstable beside a stable open one, from whose structure it wasn't started. So a lower form or spin of it may have been missed, and its energy and levels aren't settled. That charge may be the lowest in mid-gap, so the energy there isn't settled. The hybrid ran only on its structures, so a level beside a charge of +1 isn't settled here either.", "As the Fermi level rises through the gap, the defect's charge seems to go from +3 to +2, then 0, then −1. (+3/+2) lies 0.92 eV above the valence-band top and 2.25 eV below the conduction-band bottom. (+2/0) isn't settled, and came out 1.42 eV above the valence-band top and 1.75 eV below the conduction-band bottom. It takes more than one electron at once (negative U), and there the charge +1 lies 0.40 eV higher. (0/−1) lies 1.67 eV above the valence-band top and 1.50 eV below the conduction-band bottom.", "Counting from the valence-band top, the study from r²SCAN's energies, in the same gap, has (+3/+2) at 0.85 eV; (+2/0) at 1.27 eV; (0/−1) at 1.72 eV. Not all of that study's levels are settled.", "At a charge of −1, it has 1 H at 1.13 Å, where N had 1 H at 1.03 Å. At a charge of 0, with one unpaired electron and 76% of the atoms' spin on one C, it has 1 H at 1.12 Å, where N had 1 H at 1.03 Å. At a charge of +2, with one unpaired electron and 82% of the atoms' spin on one C and one N, it has 1 H at 1.12 Å, where N had 1 H at 1.03 Å, and lies 0.5 Å off the site, and one N atom has moved 1.8 Å towards the defect's site. At a charge of +3, it has 1 H at 1.14 Å and 1 N at 1.31 Å, where N had 1 H at 1.03 Å, and lies 0.5 Å off the site, and one N atom has moved 1.9 Å towards the defect's site.", "HSE06 often makes so wide a gap too narrow, by a few tenths of an eV or, in the widest, by over 2 eV, so levels may lie further from one edge or both than is given, and one just inside the true gap may be missed.", "The remaining notes are on the crystal's structure and ground state.", "Learned potentials relaxed some other structures of this formula and put them higher, and DFT didn't calculate them, so one may still be lower."], "on_the_method": {"known_error": "Only two deep acceptors' levels were checked, which were 0.06 and 0.13 eV deeper than measured."}}, "run_times": {"this_property": ["Our DFT code, r²SCAN single point (12 atoms, 48 k-points): 6 s on 4 vCPUs (Intel Xeon).", "Our DFT code, HSE06 single point with band energies (12 atoms, 64 k-points, bands at 1 k-point): 32 s on 16 vCPUs (AMD EPYC).", "Our DFT code, r²SCAN single point with band energies (12 atoms, 108 k-points, bands at 4 k-points): 8 s on 4 vCPUs (Intel Xeon).", "Our DFT code, r²SCAN DFPT Γ-point phonons, permittivity and Born charges with their ground state (12 atoms, 96 k-points, further k-points of its own for the field's response): 24 s on 16 vCPUs (AMD EPYC).", "pydefect, finite-size charge corrections, 26 runs: 2 to 5 s each on 4 vCPUs, summing to 70 s.", "Its runs, timed or not, include those on the perfect crystal, and the semilocal search for the defect's structures."]}}